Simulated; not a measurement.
{"material": "amorphous ZrO₂ on Ge", "family": "amorphous oxides melted in DFT on cubic channels", "design": {"channel": "Ge", "host": "Zr", "guest": null, "share": 0.2, "nitrogen": 0}, "what": "band alignment of amorphous ZrO₂ and Ge(001), as the mean of 4 stacks", "method": "A stack is periodic, with two abrupt interfaces on Ge(001), and has no native oxide, interlayer, hydrogen or fixed charge. The insulator has just enough extra anions to take the electrons of the faces' cut bonds. The insulator was first melted and quenched between the faces by the learned potential PET-MAD. It was melted again by Langevin dynamics in r²SCAN (420 eV, Γ point, steps of 3 fs, every mass set to 25 u), for 3.6 ps at 4500 K, and cooled over 8.1 ps. The channel was held as the potential had left it, and its outer three planes were freed below 1100 K. Then r²SCAN relaxed it for up to about eight steps at one k-point, with the channel's inner planes held, and lined up the two sides by the potentials at their atoms. The insulator's edges are medians over 6 cells of the glass alone, which PET-MAD quenched and r²SCAN relaxed. They are from PBE0 with 1/ε∞ of exact exchange, in one snapshot of PET-MAD's zero-point and 300 K vibrations. The channel's edges are HSE06's at r²SCAN's lattice, with the valence edge raised as spin–orbit coupling raises r²SCAN's. The code is our DFT code, but for the channel's lattice and spin–orbit shift and the glass's ε∞, which are VASP's. The optical permittivity is from r²SCAN in VASP.", "check_against_measurements": {"summary": "This method failed its check, on eight pairs whose measured values were already known, all by internal photoemission in one group. The insulator's conduction edge over the channel's valence edge was 0.46 eV off about its mean miss (root mean square), where 0.35 was asked. The same stacks gave about 0.6 without the DFT melt, and one value for every pair would give 0.22. The edge lay 0.4 eV too low on silicon, on average, with ZrO₂'s 0.9 eV too low, and 0.4 eV too high on Ge and GaAs. Barriers for holes weren't scored. The channel's gap, which the barrier for electrons subtracts, is unchecked, as are the density, the permittivity and the bonds.", "properties": {}}, "caveats": ["The channel's faces keep much of the shape that the potential gave them. In trials, about three quarters of silicon's bonds to the insulator outlasted the DFT melt, and a third of Ge's and GaAs's. A silica-rich glass may melt only in part, as half or more of a silica layer's bonds outlasted it too.", "A stack has a gap if r²SCAN gives it over 0.3 eV at its one k-point. The others are averaged in, and the mean is unsound if they are the majority.", "By our own rule, a cell is partly crystallised if its cations' strongest Bragg peak is over half a perfect crystal's. Glassy ones have 0.15 to 0.4 of it, and some lie between.", "The hybrid's gaps of these glasses can miss those of real films by about 2 eV either way. Silica's is 9.9 eV against a measured 8.9 (Afanas'ev and Stesmans, 2000)."], "percent_of_stacks_with_a_gap": 50.0, "channel_gap_ev": 0.618, "values": {"electron_barrier_ev": 2.255, "hole_barrier_ev": 2.575, "insulator_gap_ev": 5.448, "density_g_cm3": 5.262, "optical_permittivity": 4.525}, "standard_errors_of_sampling": {"electron_barrier_ev": 0.101, "hole_barrier_ev": 0.099, "insulator_gap_ev": 0.046, "density_g_cm3": 0.034, "optical_permittivity": 0.04}, "standard_deviation_between_stacks_ev": 0.19, "with_the_glass_edges_from": {"r2scan": {"electron_barrier_ev": 1.829, "hole_barrier_ev": 1.813}, "hse06": {"electron_barrier_ev": 2.19, "hole_barrier_ev": 2.525}, "dielectric_dependent_pbe0_at_rest": {"electron_barrier_ev": 2.468, "hole_barrier_ev": 2.754}}, "partly_crystallised_but_counted_with_the_rest": {"stacks": "0 of 4", "cells_of_the_glass": "0 of 6"}, "without_the_dft_melt": {"electron_barrier_ev": 1.72, "hole_barrier_ev": 3.11}, "definitions": "The barrier for holes is the channel's valence edge less the insulator's, and that for electrons is the insulator's conduction edge less the channel's. By our own rule, the glass's valence edge passes over one filled level for every 20 anions, which in oxides usually puts it 0.2 to 0.7 eV under the highest, and with nitrogen can put it further. Its conduction edge passes over up to as many empty levels that are spread over fewer than ten atoms.", "run_times": ["r²SCAN and HSE06 on the channel's crystal in our DFT code (8 atoms): 44 s on 16 vCPUs (Intel Xeon).", "melt, quench and vibrations of the glass with PET-MAD, 6 runs (99 atoms): 888 to 1,535 s each on 4 vCPUs (AMD EPYC, Intel Xeon).", "r²SCAN relaxation of the glass in our DFT code, 6 runs (99 atoms): 70 to 394 s each on 16 vCPUs (AMD EPYC, Intel Xeon).", "levels of the glass in our DFT code, once with HSE06 and twice with dielectric-dependent PBE0, 6 runs (99 atoms): 195 to 486 s each on 16 vCPUs (AMD EPYC, Intel Xeon).", "melt and quench of the insulator on the channel with PET-MAD, 4 runs (227 atoms): 944 to 1,357 s each on 16 vCPUs (AMD EPYC).", "r²SCAN dynamics of the stack in our DFT code, 156 runs (227 atoms): 707 to 5,209 s each on 16 vCPUs (AMD EPYC, Intel Xeon).", "r²SCAN relaxation of the stack in our DFT code, 8 runs (227 atoms): 217 to 383 s each on 16 vCPUs (AMD EPYC, Intel Xeon)."]}